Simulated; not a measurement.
{"material": "amorphous Ni₈₀P₂₀", "nominal_atomic_percent": {"Ni": 80, "P": 20}, "how_its_cells_were_made": "The learned potential PET-MAD-S 1.6 cooled 6 melts of about 100 atoms (starting temperature 1500 to 1800 K) at 17 to 20 K/ps, with its pressure corrected to DFT's, to 45% of their starting temperature, and then to 300 K in a few ps. VASP, in r²SCAN at one k-point, with collinear spin from a ferromagnetic start, then relaxed each glass's atoms and volume at 0 K. So fast a quench leaves more disorder than a real glass has, and the composition may really crystallise or unmix.", "cell": "Number 3 of 6. One cell's values scatter about the glass's.", "atoms_in_the_cell": {"Ni": 80, "P": 20}, "structure": {"method": "A learned potential's quench, relaxed in r²SCAN by VASP.", "cubic_cell_side_angstrom": 10.246, "positions_angstrom": {"Ni": [[1.81, 1.33, 2.17], [8.11, 0.75, 5.09], [1.07, 7.49, 1.6], [5.42, 6.55, 7.18], [3.74, 7.29, 8.88], [4.38, 9.01, 3.21], [4.37, 9.6, 9.7], [6.09, 9.24, 4.98], [3.11, 8.96, 5.24], [4.09, 0.99, 7.92], [8.42, 8.54, 4.74], [5.82, 2.34, 2.02], [10.19, 2.91, 9.22], [1.82, 2.67, 7.64], [1.42, 8.47, 9.66], [9.97, 4.77, 5.06], [9.49, 6.88, 0.01], [3.33, 4.99, 6.89], [6.11, 2.13, 8.61], [2.45, 9.2, 7.63], [3.5, 4.97, 4.15], [0.23, 9.87, 1.05], [7.25, 6.0, 8.99], [7.48, 7.9, 7.4], [5.42, 4.82, 2.4], [9.27, 4.24, 2.65], [2.69, 7.19, 3.44], [8.12, 1.81, 2.89], [9.77, 10.23, 3.37], [8.28, 6.1, 4.12], [4.31, 2.44, 0.0], [9.94, 2.2, 1.32], [1.92, 3.47, 5.32], [4.73, 7.09, 4.87], [2.04, 3.0, 0.21], [8.81, 8.3, 2.19], [7.43, 7.97, 0.21], [6.13, 4.17, 10.24], [5.92, 9.28, 1.47], [0.64, 5.01, 0.79], [3.09, 5.48, 1.6], [10.24, 1.47, 5.96], [7.11, 3.81, 3.93], [4.08, 0.63, 1.65], [5.94, 1.4, 4.34], [5.58, 4.85, 5.42], [9.71, 7.06, 6.28], [8.4, 1.53, 8.03], [8.79, 9.73, 6.88], [1.22, 5.3, 3.28], [3.46, 7.92, 1.08], [9.17, 9.1, 9.27], [6.58, 7.61, 3.15], [9.59, 5.48, 8.28], [8.68, 4.46, 0.04], [7.69, 2.2, 0.19], [1.79, 6.34, 5.44], [7.75, 5.39, 6.56], [1.86, 9.32, 3.07], [0.25, 7.52, 3.94], [6.82, 9.89, 8.96], [2.38, 0.9, 6.21], [3.53, 1.2, 3.98], [0.59, 9.28, 5.55], [4.36, 2.67, 6.08], [2.31, 0.85, 9.56], [5.66, 4.33, 7.79], [0.51, 0.51, 8.08], [9.46, 3.45, 7.0], [0.28, 2.5, 3.76], [7.59, 5.97, 1.62], [1.64, 4.69, 8.9], [1.51, 6.81, 7.83], [7.06, 2.91, 6.3], [4.89, 8.93, 7.24], [6.45, 0.58, 6.8], [3.93, 4.89, 9.61], [8.06, 0.03, 1.07], [5.42, 6.54, 0.53], [3.53, 3.15, 2.26]], "P": [[3.38, 7.31, 6.67], [7.38, 9.91, 3.22], [7.74, 3.8, 8.39], [1.38, 3.49, 2.18], [0.27, 8.58, 7.64], [8.76, 2.87, 4.95], [5.87, 7.86, 9.0], [7.4, 3.76, 1.74], [9.51, 0.95, 9.85], [4.52, 0.39, 5.8], [5.85, 0.88, 0.26], [2.39, 9.76, 0.96], [2.11, 6.42, 10.1], [1.38, 0.75, 4.35], [6.86, 7.08, 5.45], [3.85, 3.18, 8.25], [4.63, 6.83, 2.61], [4.85, 3.27, 3.99], [0.97, 4.81, 6.84], [9.66, 6.32, 2.29]]}}, "density": {"method": "The volume that VASP's r²SCAN gave after the learned potential's quench.", "known_error": "Against 31 measured amorphous metals it was 3% high on average, and its root-mean-square error in a change was 9%.", "g_per_cm3": 8.21}}